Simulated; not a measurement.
{"formula": "CH3O3PSn", "space_group": "P2_1/c", "property": "infrared spectrum", "method": {"name": "r²SCAN+rVV10, from the harmonic vibrations at Γ and the Born charges, with the response to a field in r²SCAN", "program": "dft", "known_error": "In our tests of r²SCAN on 200 measured infrared and Raman lines of 41 crystals, half of the frequencies were within 1.6% and nine in ten within 7%, soft ones worst, but no intensity was compared with a measurement."}, "notes": ["By symmetry, the optical modes are 27Ag + 27Bg, seen in Raman spectra alone; and 26Au + 25Bu, seen in infrared spectra alone.", "Only a few kinds of bond are examined in naming a mode's motion, so it may also stretch others.", "The lines are at their harmonic, transverse frequencies. Stability away from Γ wasn't calculated. Intensities are areas, averaged over directions and for a mole of the formula as it's written. A relative one has the largest as 100, and is null where symmetry forbids the line. Brackets give the direction of the field that is absorbed. Only the main shares of the kinetic energy are given.", "Harmonic stretches of bonds to H lie several per cent above the real ones.", "The values leave out spin–orbit coupling.", "The remaining notes are on the crystal's structure and ground state.", "The gap in r²SCAN+rVV10 is typically 20 to 30% too narrow, by our tests."], "caution": "Some of these results are doubtful; see the notes after them.", "values": {"infrared_active_lines": 51, "strongest_line_cm-1": 1011, "its_intensity_km_per_mol": 1018, "total_intensity_km_per_mol": 4091, "highest_polar_longitudinal_frequency_cm-1": 3118, "lines": [{"frequency_cm-1": 22, "symmetry": "Ag", "relative_intensity": null, "raman_active": true, "kinetic_energy": "Sn 58%, O 22%"}, {"frequency_cm-1": 29, "symmetry": "Ag", "relative_intensity": null, "raman_active": true, "kinetic_energy": "Sn 59%, O 21%"}, {"frequency_cm-1": 42, "symmetry": "Bg", "relative_intensity": null, "raman_active": true, "kinetic_energy": "Sn 62%, O 22%"}, {"frequency_cm-1": 57, "symmetry": "Au (∥ b)", "relative_intensity": 0, "raman_active": false, "kinetic_energy": "Sn 62%, O 20%"}, {"frequency_cm-1": 61, "symmetry": "Bg", "relative_intensity": null, "raman_active": true, "kinetic_energy": "Sn 62%, O 22%"}, {"frequency_cm-1": 69, "symmetry": "Ag", "relative_intensity": null, "raman_active": true, "kinetic_energy": "Sn 70%, O 21%"}, {"frequency_cm-1": 77, "symmetry": "Bu (⊥ b)", "relative_intensity": 2, "raman_active": false, "kinetic_energy": "Sn 72%, O 20%"}, {"frequency_cm-1": 88, "symmetry": "Au (∥ b)", "relative_intensity": 0, "raman_active": false, "kinetic_energy": "Sn 74%, O 17%"}, {"frequency_cm-1": 90, "symmetry": "Bg", "relative_intensity": null, "raman_active": true, "kinetic_energy": "Sn 75%, O 17%"}, {"frequency_cm-1": 119, "symmetry": "Bu (⊥ b)", "relative_intensity": 0, "raman_active": false, "kinetic_energy": "C 32%, O 30%, P 16%"}, {"frequency_cm-1": 120, "symmetry": "Bg", "relative_intensity": null, "raman_active": true, "kinetic_energy": "C 36%, O 35%", "motion": "turns CH₃PO₃ groups"}, {"frequency_cm-1": 120, "symmetry": "Ag", "relative_intensity": null, "raman_active": true, "kinetic_energy": "C 36%, O 29%"}, {"frequency_cm-1": 125, "symmetry": "Bu (⊥ b)", "relative_intensity": 5, "raman_active": false, "kinetic_energy": "O 69%", "motion": "turns CH₃PO₃ groups"}, {"frequency_cm-1": 125, "symmetry": "Au (∥ b)", "relative_intensity": 0, "raman_active": false, "kinetic_energy": "C 37%, O 35%", "motion": "turns CH₃PO₃ groups"}, {"frequency_cm-1": 126, "symmetry": "Ag", "relative_intensity": null, "raman_active": true, "kinetic_energy": "O 70%", "motion": "turns CH₃PO₃ groups"}, {"frequency_cm-1": 141, "symmetry": "Au (∥ b)", "relative_intensity": 0, "raman_active": false, "kinetic_energy": "O 63%"}, {"frequency_cm-1": 146, "symmetry": "Bg", "relative_intensity": null, "raman_active": true, "kinetic_energy": "O 63%"}, {"frequency_cm-1": 154, "symmetry": "Au (∥ b)", "relative_intensity": 0, "raman_active": false, "kinetic_energy": "O 64%", "motion": "turns CH₃PO₃ groups"}, {"frequency_cm-1": 156, "symmetry": "Bg", "relative_intensity": null, "raman_active": true, "kinetic_energy": "O 63%"}, {"frequency_cm-1": 168, "symmetry": "Bu (⊥ b)", "relative_intensity": 8, "raman_active": false, "kinetic_energy": "O 45%, Sn 26%, C 16%"}, {"frequency_cm-1": 174, "symmetry": "Ag", "relative_intensity": null, "raman_active": true, "kinetic_energy": "O 67%, Sn 20%"}, {"frequency_cm-1": 189, "symmetry": "Ag", "relative_intensity": null, "raman_active": true, "kinetic_energy": "C 48%, H 28%", "motion": "turns CH₃PO₃ groups"}, {"frequency_cm-1": 194, "symmetry": "Bu (⊥ b)", "relative_intensity": 0, "raman_active": false, "kinetic_energy": "O 35%, C 35%, H 23%", "motion": "turns CH₃PO₃ groups"}, {"frequency_cm-1": 195, "symmetry": "Au (∥ b)", "relative_intensity": 0, "raman_active": false, "kinetic_energy": "C 39%, H 20%, Sn 19%"}, {"frequency_cm-1": 197, "symmetry": "Bg", "relative_intensity": null, "raman_active": true, "kinetic_energy": "C 42%, H 20%, Sn 17%"}, {"frequency_cm-1": 219, "symmetry": "Bu (⊥ b)", "relative_intensity": 8, "raman_active": false, "kinetic_energy": "O 35%, P 18%, C 17%"}, {"frequency_cm-1": 220, "symmetry": "Au (∥ b)", "relative_intensity": 0, "raman_active": false, "kinetic_energy": "H 40%, O 25%"}, {"frequency_cm-1": 222, "symmetry": "Ag", "relative_intensity": null, "raman_active": true, "kinetic_energy": "O 33%, H 21%, P 19%"}, {"frequency_cm-1": 227, "symmetry": "Bg", "relative_intensity": null, "raman_active": true, "kinetic_energy": "H 48%, O 25%"}, {"frequency_cm-1": 236, "symmetry": "Bu (⊥ b)", "relative_intensity": 0, "raman_active": false, "kinetic_energy": "H 81%", "motion": "bends CH₃PO₃ groups"}, {"frequency_cm-1": 241, "symmetry": "Au (∥ b)", "relative_intensity": 1, "raman_active": false, "kinetic_energy": "H 50%, Sn 16%"}, {"frequency_cm-1": 242, "symmetry": "Ag", "relative_intensity": null, "raman_active": true, "kinetic_energy": "H 82%", "motion": "bends CH₃PO₃ groups"}, {"frequency_cm-1": 245, "symmetry": "Bg", "relative_intensity": null, "raman_active": true, "kinetic_energy": "H 58%, O 17%", "motion": "bends CH₃PO₃ groups"}, {"frequency_cm-1": 257, "symmetry": "Au (∥ b)", "relative_intensity": 0, "raman_active": false, "kinetic_energy": "O 55%, H 20%, Sn 16%"}, {"frequency_cm-1": 259, "symmetry": "Bg", "relative_intensity": null, "raman_active": true, "kinetic_energy": "O 48%, Sn 24%"}, {"frequency_cm-1": 261, "symmetry": "Ag", "relative_intensity": null, "raman_active": true, "kinetic_energy": "O 44%, Sn 30%"}, {"frequency_cm-1": 263, "symmetry": "Bu (⊥ b)", "relative_intensity": 5, "raman_active": false, "kinetic_energy": "O 42%, Sn 28%"}, {"frequency_cm-1": 352, "symmetry": "Bg", "relative_intensity": null, "raman_active": true, "kinetic_energy": "O 67%", "motion": "bends CH₃PO₃ groups"}, {"frequency_cm-1": 352, "symmetry": "Au (∥ b)", "relative_intensity": 0, "raman_active": false, "kinetic_energy": "O 68%", "motion": "bends CH₃PO₃ groups"}, {"frequency_cm-1": 359, "symmetry": "Ag", "relative_intensity": null, "raman_active": true, "kinetic_energy": "O 65%", "motion": "bends CH₃PO₃ groups"}, {"frequency_cm-1": 360, "symmetry": "Bu (⊥ b)", "relative_intensity": 4, "raman_active": false, "kinetic_energy": "O 66%", "motion": "bends CH₃PO₃ groups"}, {"frequency_cm-1": 395, "symmetry": "Ag", "relative_intensity": null, "raman_active": true, "kinetic_energy": "O 85%", "motion": "bends CH₃PO₃ groups"}, {"frequency_cm-1": 395, "symmetry": "Bu (⊥ b)", "relative_intensity": 7, "raman_active": false, "kinetic_energy": "O 85%", "motion": "bends CH₃PO₃ groups"}, {"frequency_cm-1": 417, "symmetry": "Bg", "relative_intensity": null, "raman_active": true, "kinetic_energy": "O 71%, P 15%", "motion": "bends CH₃PO₃ groups"}, {"frequency_cm-1": 421, "symmetry": "Au (∥ b)", "relative_intensity": 0, "raman_active": false, "kinetic_energy": "O 70%, P 15%", "motion": "bends CH₃PO₃ groups"}, {"frequency_cm-1": 464, "symmetry": "Ag", "relative_intensity": null, "raman_active": true, "kinetic_energy": "O 66%, P 21%", "motion": "bends CH₃PO₃ groups"}, {"frequency_cm-1": 466, "symmetry": "Bu (⊥ b)", "relative_intensity": 7, "raman_active": false, "kinetic_energy": "O 66%, P 22%", "motion": "bends CH₃PO₃ groups"}, {"frequency_cm-1": 473, "symmetry": "Bg", "relative_intensity": null, "raman_active": true, "kinetic_energy": "O 64%, P 23%", "motion": "bends CH₃PO₃ groups"}, {"frequency_cm-1": 475, "symmetry": "Au (∥ b)", "relative_intensity": 0, "raman_active": false, "kinetic_energy": "O 63%, P 25%", "motion": "bends CH₃PO₃ groups"}, {"frequency_cm-1": 499, "symmetry": "Bu (⊥ b)", "relative_intensity": 12, "raman_active": false, "kinetic_energy": "O 68%, P 19%", "motion": "bends CH₃PO₃ groups"}, {"frequency_cm-1": 500, "symmetry": "Ag", "relative_intensity": null, "raman_active": true, "kinetic_energy": "O 67%, P 20%", "motion": "bends CH₃PO₃ groups"}, {"frequency_cm-1": 502, "symmetry": "Au (∥ b)", "relative_intensity": 3, "raman_active": false, "kinetic_energy": "O 69%, P 16%", "motion": "bends CH₃PO₃ groups"}, {"frequency_cm-1": 505, "symmetry": "Bg", "relative_intensity": null, "raman_active": true, "kinetic_energy": "O 71%, P 17%", "motion": "bends CH₃PO₃ groups"}, {"frequency_cm-1": 531, "symmetry": "Ag", "relative_intensity": null, "raman_active": true, "kinetic_energy": "O 70%", "motion": "bends CH₃PO₃ groups"}, {"frequency_cm-1": 531, "symmetry": "Bu (⊥ b)", "relative_intensity": 5, "raman_active": false, "kinetic_energy": "O 70%", "motion": "bends CH₃PO₃ groups"}, {"frequency_cm-1": 534, "symmetry": "Au (∥ b)", "relative_intensity": 13, "raman_active": false, "kinetic_energy": "O 78%", "motion": "bends CH₃PO₃ groups"}, {"frequency_cm-1": 554, "symmetry": "Bg", "relative_intensity": null, "raman_active": true, "kinetic_energy": "O 76%", "motion": "bends CH₃PO₃ groups"}, {"frequency_cm-1": 776, "symmetry": "Au (∥ b)", "relative_intensity": 3, "raman_active": false, "kinetic_energy": "C 40%, P 30%, O 16%", "motion": "stretches C–P"}, {"frequency_cm-1": 780, "symmetry": "Bu (⊥ b)", "relative_intensity": 2, "raman_active": false, "kinetic_energy": "C 39%, P 30%, O 16%", "motion": "stretches C–P"}, {"frequency_cm-1": 783, "symmetry": "Bg", "relative_intensity": null, "raman_active": true, "kinetic_energy": "C 40%, P 28%, O 18%", "motion": "stretches C–P"}, {"frequency_cm-1": 785, "symmetry": "Ag", "relative_intensity": null, "raman_active": true, "kinetic_energy": "C 40%, P 29%, O 15%", "motion": "stretches C–P"}, {"frequency_cm-1": 891, "symmetry": "Ag", "relative_intensity": null, "raman_active": true, "kinetic_energy": "H 66%, C 22%", "motion": "bends CH₃PO₃ groups"}, {"frequency_cm-1": 891, "symmetry": "Bg", "relative_intensity": null, "raman_active": true, "kinetic_energy": "H 67%, C 22%", "motion": "bends CH₃PO₃ groups"}, {"frequency_cm-1": 900, "symmetry": "Bu (⊥ b)", "relative_intensity": 0, "raman_active": false, "kinetic_energy": "H 67%, C 22%", "motion": "bends CH₃PO₃ groups"}, {"frequency_cm-1": 901, "symmetry": "Au (∥ b)", "relative_intensity": 0, "raman_active": false, "kinetic_energy": "H 67%, C 22%", "motion": "bends CH₃PO₃ groups"}, {"frequency_cm-1": 907, "symmetry": "Au (∥ b)", "relative_intensity": 0, "raman_active": false, "kinetic_energy": "H 68%, C 22%", "motion": "bends CH₃PO₃ groups"}, {"frequency_cm-1": 907, "symmetry": "Bu (⊥ b)", "relative_intensity": 2, "raman_active": false, "kinetic_energy": "H 66%, C 22%", "motion": "bends CH₃PO₃ groups"}, {"frequency_cm-1": 910, "symmetry": "Ag", "relative_intensity": null, "raman_active": true, "kinetic_energy": "H 68%, C 22%", "motion": "bends CH₃PO₃ groups"}, {"frequency_cm-1": 911, "symmetry": "Bg", "relative_intensity": null, "raman_active": true, "kinetic_energy": "H 68%, C 22%", "motion": "bends CH₃PO₃ groups"}, {"frequency_cm-1": 977, "symmetry": "Au (∥ b)", "relative_intensity": 23, "raman_active": false, "kinetic_energy": "O 69%, P 26%", "motion": "stretches P–O"}, {"frequency_cm-1": 978, "symmetry": "Ag", "relative_intensity": null, "raman_active": true, "kinetic_energy": "O 64%, P 32%", "motion": "stretches P–O"}, {"frequency_cm-1": 981, "symmetry": "Bu (⊥ b)", "relative_intensity": 83, "raman_active": false, "kinetic_energy": "O 58%, P 35%", "motion": "stretches P–O"}, {"frequency_cm-1": 986, "symmetry": "Bg", "relative_intensity": null, "raman_active": true, "kinetic_energy": "O 69%, P 27%", "motion": "stretches P–O"}, {"frequency_cm-1": 1008, "symmetry": "Ag", "relative_intensity": null, "raman_active": true, "kinetic_energy": "O 64%, P 34%", "motion": "stretches P–O"}, {"frequency_cm-1": 1009, "symmetry": "Bg", "relative_intensity": null, "raman_active": true, "kinetic_energy": "O 60%, P 38%", "motion": "stretches P–O antisymmetrically"}, {"frequency_cm-1": 1010, "symmetry": "Au (∥ b)", "relative_intensity": 0, "raman_active": false, "kinetic_energy": "O 63%, P 35%", "motion": "stretches P–O antisymmetrically"}, {"frequency_cm-1": 1011, "symmetry": "Bu (⊥ b)", "relative_intensity": 100, "raman_active": false, "kinetic_energy": "O 66%, P 31%", "motion": "stretches P–O"}, {"frequency_cm-1": 1044, "symmetry": "Ag", "relative_intensity": null, "raman_active": true, "kinetic_energy": "O 57%, P 41%", "motion": "stretches P–O antisymmetrically"}, {"frequency_cm-1": 1044, "symmetry": "Bu (⊥ b)", "relative_intensity": 53, "raman_active": false, "kinetic_energy": "O 58%, P 41%", "motion": "stretches P–O antisymmetrically"}, {"frequency_cm-1": 1085, "symmetry": "Au (∥ b)", "relative_intensity": 35, "raman_active": false, "kinetic_energy": "O 56%, P 42%", "motion": "stretches P–O antisymmetrically"}, {"frequency_cm-1": 1116, "symmetry": "Bg", "relative_intensity": null, "raman_active": true, "kinetic_energy": "O 58%, P 40%", "motion": "stretches P–O antisymmetrically"}, {"frequency_cm-1": 1308, "symmetry": "Au (∥ b)", "relative_intensity": 4, "raman_active": false, "kinetic_energy": "H 78%, C 21%", "motion": "bends CH₃PO₃ groups"}, {"frequency_cm-1": 1310, "symmetry": "Bu (⊥ b)", "relative_intensity": 2, "raman_active": false, "kinetic_energy": "H 77%, C 22%", "motion": "bends CH₃PO₃ groups"}, {"frequency_cm-1": 1325, "symmetry": "Ag", "relative_intensity": null, "raman_active": true, "kinetic_energy": "H 78%, C 21%", "motion": "bends CH₃PO₃ groups"}, {"frequency_cm-1": 1326, "symmetry": "Bg", "relative_intensity": null, "raman_active": true, "kinetic_energy": "H 78%, C 21%", "motion": "bends CH₃PO₃ groups"}, {"frequency_cm-1": 1432, "symmetry": "Ag", "relative_intensity": null, "raman_active": true, "kinetic_energy": "H 96%", "motion": "bends CH₃PO₃ groups"}, {"frequency_cm-1": 1433, "symmetry": "Bg", "relative_intensity": null, "raman_active": true, "kinetic_energy": "H 96%", "motion": "bends CH₃PO₃ groups"}, {"frequency_cm-1": 1444, "symmetry": "Au (∥ b)", "relative_intensity": 2, "raman_active": false, "kinetic_energy": "H 96%", "motion": "bends CH₃PO₃ groups"}, {"frequency_cm-1": 1445, "symmetry": "Bu (⊥ b)", "relative_intensity": 0, "raman_active": false, "kinetic_energy": "H 96%", "motion": "bends CH₃PO₃ groups"}, {"frequency_cm-1": 1447, "symmetry": "Bu (⊥ b)", "relative_intensity": 0, "raman_active": false, "kinetic_energy": "H 96%", "motion": "bends CH₃PO₃ groups"}, {"frequency_cm-1": 1447, "symmetry": "Bg", "relative_intensity": null, "raman_active": true, "kinetic_energy": "H 96%", "motion": "bends CH₃PO₃ groups"}, {"frequency_cm-1": 1448, "symmetry": "Ag", "relative_intensity": null, "raman_active": true, "kinetic_energy": "H 96%", "motion": "bends CH₃PO₃ groups"}, {"frequency_cm-1": 1448, "symmetry": "Au (∥ b)", "relative_intensity": 1, "raman_active": false, "kinetic_energy": "H 96%", "motion": "bends CH₃PO₃ groups"}, {"frequency_cm-1": 3016, "symmetry": "Au (∥ b)", "relative_intensity": 0, "raman_active": false, "kinetic_energy": "H 97%", "motion": "stretches C–H symmetrically"}, {"frequency_cm-1": 3016, "symmetry": "Bu (⊥ b)", "relative_intensity": 1, "raman_active": false, "kinetic_energy": "H 97%", "motion": "stretches C–H symmetrically"}, {"frequency_cm-1": 3016, "symmetry": "Ag", "relative_intensity": null, "raman_active": true, "kinetic_energy": "H 97%", "motion": "stretches C–H symmetrically"}, {"frequency_cm-1": 3016, "symmetry": "Bg", "relative_intensity": null, "raman_active": true, "kinetic_energy": "H 97%", "motion": "stretches C–H symmetrically"}, {"frequency_cm-1": 3108, "symmetry": "Ag", "relative_intensity": null, "raman_active": true, "kinetic_energy": "H 91%", "motion": "stretches C–H antisymmetrically"}, {"frequency_cm-1": 3108, "symmetry": "Bg", "relative_intensity": null, "raman_active": true, "kinetic_energy": "H 91%", "motion": "stretches C–H antisymmetrically"}, {"frequency_cm-1": 3109, "symmetry": "Au (∥ b)", "relative_intensity": 1, "raman_active": false, "kinetic_energy": "H 91%", "motion": "stretches C–H antisymmetrically"}, {"frequency_cm-1": 3109, "symmetry": "Bu (⊥ b)", "relative_intensity": 0, "raman_active": false, "kinetic_energy": "H 91%", "motion": "stretches C–H antisymmetrically"}, {"frequency_cm-1": 3117, "symmetry": "Ag", "relative_intensity": null, "raman_active": true, "kinetic_energy": "H 91%", "motion": "stretches C–H antisymmetrically"}, {"frequency_cm-1": 3117, "symmetry": "Bg", "relative_intensity": null, "raman_active": true, "kinetic_energy": "H 91%", "motion": "stretches C–H antisymmetrically"}, {"frequency_cm-1": 3118, "symmetry": "Au (∥ b)", "relative_intensity": 0, "raman_active": false, "kinetic_energy": "H 91%", "motion": "stretches C–H antisymmetrically"}, {"frequency_cm-1": 3118, "symmetry": "Bu (⊥ b)", "relative_intensity": 0, "raman_active": false, "kinetic_energy": "H 91%", "motion": "stretches C–H antisymmetrically"}]}, "structure": {"cell": {"a": 4.56, "b": 15.077, "c": 6.539, "beta": 100.24}, "sites": [["Sn", "4e", 0.0681, 0.1617, 0.2743], ["H", "4e", 0.2978, 0.5372, 0.6154], ["H", "4e", 0.366, 0.0276, 0.7013], ["H", "4e", 0.3891, 0.1047, 0.9106], ["C", "4e", 0.4882, 0.5738, 0.6996], ["P", "4e", 0.3633, 0.6581, 0.8548], ["O", "4e", 0.151, 0.7176, 0.7063], ["O", "4e", 0.2125, 0.6123, 0.0179], ["O", "4e", 0.3613, 0.212, 0.5409]], "relaxed_in": "r²SCAN+rVV10", "starting_structure": "a measured one from the Crystallography Open Database"}, "ground_state": {"method": "r²SCAN+rVV10", "program": "dft", "energy_above_hull_meV_per_atom": 0, "magnetic_order": "none"}, "notes_on_the_results": {"notes": ["The second strongest line, at 981 cm⁻¹, is 83% as strong as the strongest, so a small error could make them change places.", "The Born charges, as means over directions and each element's atoms, are 2.63 for Sn, 0.08 for H, −0.56 for C, 3.38 for P and −1.89 for O. A line's dipole needn't follow from the mean Born charges, since their principal values run from 2.10 to 3.15 for Sn, from 2.53 to 4.22 for P and from −3.40 to −0.88 for O.", "The lowest vibration at Γ, at 22 cm⁻¹, is too near zero to tell whether the crystal would distort."]}, "run_times": {"this_property": ["r²SCAN+rVV10 finite-difference Γ-point phonons with their ground state (36 atoms, 20 k-points): 6.0 min on 16 vCPUs (Intel Xeon).", "r²SCAN DFPT permittivity and Born charges with their ground state (36 atoms, 20 k-points, further k-points of its own for the field's response): 17 s on 16 vCPUs (AMD EPYC).", "Together these used 1.7 vCPU-hours."]}}